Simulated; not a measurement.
{"formula": "Mo5P4", "space_group": "I4/m", "property": "optical response and colour of a metal", "method": {"name": "r²SCAN", "program": "dft", "known_error": "In our tests on 21 metals, its reflectance near 633 nm missed the measured one by 4 percentage points in the median, but by 19 to 28 in copper, TiN and AuAl₂, and in an earlier test by 38 in VN."}, "notes": ["The spectrum is that of independent particles, without local fields or spin–orbit coupling. The free electrons' damping isn't calculated, but taken as 0.1 eV. The transitions between bands are smeared by 0.1 eV, and their lifetimes, which would smooth peaks and dips, are left out.", "A reflectance is a flat surface's at normal incidence, and the colour is that of its mirror reflection in daylight. They and ε are means over polarisations. The film is free-standing and has that mean ε, and the sunlight is AM1.5G. The sphere is far smaller than the wavelength, and a value for a range is a mean over photon energy. The dip is the lowest clear local minimum from 390 to 750 nm, and its place is only rough.", "The lowest plasmon is taken as the first energy at which ε₁ rises through zero with an ε₂ under 2, or under 5 if that zero is sharp. The strongest peak of energy loss can lie far higher. Over 8 eV ε₁ often grazes zero, so the plasmon can be many eV wide, and another zero could have counted. Its energy hasn't been tested against measurement."], "structure": {"cell": {"a": 9.369, "c": 3.205}, "sites": [["Mo", "2a", 0, 0, 0], ["Mo", "8h", 0.2939, 0.3795, 0], ["P", "8h", 0.0583, 0.2799, 0]], "relaxed_in": "r²SCAN", "starting_structure": "a calculated one from the Alexandria database"}, "values": {"unscreened_plasma_energy_of_free_electrons_eV": 3.55, "least_unscreened_plasma_energy_over_polarisations_eV": 2.44, "polarisation_of_plasmon_and_onset": "along c", "lowest_plasmon_eV": 22.82, "interband_onset_eV": null, "reflectance_percent": {"450 nm": 48, "550 nm": 52, "633 nm": 52, "650 nm": 52}, "permittivity_at_633_nm": {"ε1": 11, "ε2": 24}, "dip_in_reflectance": {"wavelength_nm": 460, "reflectance_percent": 48}, "interband_ε2": {"0.5 eV": 31, "0.75 eV": 24, "1 eV": 22, "1.25 eV": 21, "1.5 eV": 22, "2 eV": 24, "3 eV": 21, "5 eV": 14}, "colour_CIELAB": {"L*": 77, "a*": 0, "b*": 3, "C*": 3}, "sunlight_absorbed_by_an_opaque_piece_percent": 47, "daylight_through_a_10_nm_film_percent": 19, "width_of_hyperbolic_range_eV": 0.0, "absorption_of_a_small_sphere_in_water_um2_per_um3": {"400 to 700 nm": 9.4, "700 to 1350 nm": 4.1}, "mean_interband_ε2_from_800_to_2500_nm": 23}, "ground_state": {"method": "r²SCAN", "program": "dft", "energy_above_hull_meV_per_atom": 56, "magnetic_order": "none"}, "notes_on_the_results": {"notes": ["The free electrons' plasma energy is 3.55 eV (2.4 across c and 5.1 along c). The plasmon is given for light polarised along c, where the crystal conducts best. That polarisation's ε₁ first rises through zero at 1.03 eV, but with an ε₂ of 15 that is too damped to count as a plasmon. The lowest zero that is sharp, or has little loss, is the plasmon at 22.82 eV.", "Up to 8 eV, the mean ε₂ of the transitions between bands has local peaks of 25 at 1.8 eV and 22 at 3.1 eV. For light polarised along c, the ε₂ of the transitions between bands is already over 1 at 0.3 eV, the lowest energy that is looked at, so no onset is given. A clear window, in which it stays under 1 just above the plasmon, is looked for only where the plasmon lies under 5 eV.", "At 633 nm, depending on the polarisation, it reflects 54% across c and 50% along c, a contrast of 4 points.", "The absorption of a small sphere of it in water has no strong, clear peak between 0.5 and 5 eV, but rises to 36 μm² per μm³ by 5 eV. The sphere's plasmon needs ε₁ near −3.5 and a small ε₂.", "From 0.33 eV to 1.02 eV, ε₁ is negative for one polarisation and positive for another, and that is the widest of several such stretches. But to count as hyperbolic it has to be larger in size than ε₂ in both, and no such range is 0.05 eV wide. Within that stretch it comes nearest at 0.87 eV, where ε is 18 + 27i across c and −10 + 15i along c."]}, "run_times": {"this_property": ["r²SCAN single point with independent-particle optics (9 atoms, 648 k-points, 115 bands, k·p interpolation between the k-points): 2.4 min on 4 vCPUs (Intel Xeon)."]}}